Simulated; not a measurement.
{"formula": "Ag3NSeO3", "space_group": "R3c", "property": "point defect", "of": {"defect": "interstitial Ag"}, "method": {"name": "HSE06 supercell at one k-point, with the atoms held where r²SCAN left them after a search in PBEsol, and corrected for its size", "program": "VASP 6.6.1, with our DFT code for the band gap and the permittivities, and pydefect 0.10.1 for the correction", "known_error": "This sort of defect wasn't checked systematically, but donors' levels deeper than 0.1 eV were 0.3 eV from measured ones on average, and anion vacancies' 0.5 eV."}, "notes": ["Charges from +3 to −1 were calculated, in a supercell of 64 atoms whose images lie 10.5 Å apart. There, at one mean-value k-point, away from Γ, VASP relaxed nine defect structures with PBEsol, and then, with r²SCAN, the best at each charge that the defect held. A relaxation stops, often at its first step in the second functional, once it is predicted to gain under 4 meV more in the first or 8 meV in the second, and that gain is counted. One that runs out of steps may have up to 50 meV left. The size correction (after Kumagai and Oba) uses a static permittivity of 8.1 to 10.6 by axis.", "Where Ag has a partly filled d or f shell, its levels are less sure, since its structures and spins come from semilocal functionals, and a hybrid too can misplace such a shell.", "Only its likeliest places were calculated, so a lower one may have been missed. Only the nearest neighbours are listed, so longer bonds may be left out.", "A shallow level's depth isn't the hybrid's own, since the model takes its mass and permittivity from the study in r²SCAN.", "The remaining notes are on the crystal's structure and ground state.", "r²SCAN puts Cu's and Ag's filled d levels too high, so such a compound's gap is typically 0.8 to 1.5 eV too narrow, and can close."], "caution": "Some of these results are doubtful; see the notes after them.", "structure": {"cell": {"a": 8.462, "c": 11.555}, "sites": [["Ag", "18b", 0.0609, 0.2614, 0], ["N", "6a", 0, 0, 0.068], ["Se", "6a", 0, 0, 0.2174], ["O", "18b", 0.0733, 0.2086, 0.2726]], "relaxed_in": "r²SCAN", "starting_structure": "a measured one from the Crystallography Open Database"}, "values": {"host_band_gap_eV": 1.85, "stable_charges": [1, 0], "transition_levels": [{"charges": "+1/0", "above_valence_band_eV": 1.77, "below_conduction_band_eV": 0.08, "kind": "shallow donor"}]}, "ground_state": {"method": "r²SCAN", "program": "our DFT code", "energy_above_hull_meV_per_atom": 327, "magnetic_order": "none"}, "notes_on_the_results": {"notes": ["VASP then ran HSE06 on two of the defect's structures and on the perfect cell, with the atoms held. Those are the states that were stable in r²SCAN or might become so, with any other spin that lay lowest in PBEsol but that neither of the two could hold, and the hybrid hasn't tested any other charge. The valence-band top is the perfect cell's highest level, moved by r²SCAN's step from its k-point to the true top, and the gap of 1.9 eV is HSE06's by our DFT code.", "As the Fermi level rises through the gap, the defect's charge goes from +1 to 0. (+1/0) is shallow: no deeper state of its electron was found, and a hydrogen-like model with a calculated band mass of 0.47 free-electron masses binds it by roughly 0.082 eV. No negative state was found to be stable in the gap.", "Counting from the valence-band top, the study from r²SCAN's energies, in the same gap, has (+1/0) shallow, about 0.082 eV from the conduction-band bottom by a hydrogen-like model.", "At a charge of +1, it has 1 N at 2.35 Å, 3 O at 2.35 to 2.45 Å and 4 Ag at 2.63 to 2.85 Å, and 2 Ag atoms have moved 0.7 to 0.8 Å away from it.", "In HSE06 some of the charge is in a band at a charge of 0, so that state is left out.", "These further numbers aren't settled. A state at a charge of 0 isn't counted, since some of the charge is in a band. If it is counted, then by HSE06's own states, at +1 and 0, (+1/0) lies 0.25 eV inside the conduction band. The energy of so spread an electron depends on the cell. At its one k-point, the perfect crystal's lowest empty level lies 0.52 eV above the conduction-band bottom, and the electron gains up to 0.14 eV by exchange with itself."]}, "run_times": {"this_property": ["Our DFT code, r²SCAN single point (16 atoms, 50 k-points): 12 s on 4 vCPUs (AMD EPYC).", "Our DFT code, HSE06 single point (16 atoms, 80 k-points): 56 s on 16 vCPUs (AMD EPYC).", "Our DFT code, r²SCAN single point with band energies (16 atoms, 108 k-points, bands at 4 k-points): 10 s on 4 vCPUs (AMD EPYC).", "Our DFT code, r²SCAN DFPT Γ-point phonons, permittivity and Born charges with their ground state (16 atoms, 108 k-points, further k-points of its own for the field's response): 1.9 min on 16 vCPUs (AMD EPYC).", "pydefect, finite-size charge corrections, 10 runs: 2 to 3 s each on 4 vCPUs, summing to 26 s.", "Its runs, timed or not, include those on the perfect crystal, and the semilocal search for the defect's structures."]}}